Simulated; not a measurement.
{"formula": "CaMgP2Se6", "space_group": "R3", "property": "spin–orbit splittings at the band edges", "method": {"name": "r²SCAN with spin–orbit coupling", "program": "dft", "known_error": "In our tests on 11 semiconductors with no atom heavier than tellurium, r²SCAN's split-off energies were typically 5% under the measured ones (in Carrier and Wei, arXiv:cond-mat/0403409), while its gaps are usually too narrow, and its spin splittings have had only one test against measurement (Sakano et al., arXiv:1205.3005)."}, "notes": ["The bands, and so the gap, were made self-consistent with spin–orbit coupling, with no atom moved.", "Coordinates of k are in the reciprocal axes of the conventional cell.", "The remaining notes are on the crystal's structure and ground state.", "The gap in r²SCAN+rVV10 is typically 20 to 30% too narrow, by our tests."], "values": {"r²SCAN_gap_without_the_coupling_eV": 2.5, "r²SCAN_gap_with_the_coupling_eV": 2.46, "valence_top_at": "near k = (0.69, −0.36, 0.26)", "conduction_bottom_at": "near k = (0.33, 0.33, 0.34)", "valence_spin_splitting_meV": 36, "conduction_spin_splitting_meV": 20}, "structure": {"cell": {"a": 6.579, "c": 20.338}, "sites": [["Ca", "3a", 0, 0, 0], ["Mg", "3a", 0, 0, 0.3408], ["P", "3a", 0, 0, 0.615], ["P", "3a", 0, 0, 0.7251], ["Se", "9b", 0.0044, 0.6327, 0.9175], ["Se", "9b", 0.0228, 0.3397, 0.4236]], "relaxed_in": "r²SCAN+rVV10", "starting_structure": "a calculated one from the Materials Project"}, "ground_state": {"method": "r²SCAN+rVV10", "program": "dft", "energy_above_hull_meV_per_atom": 28, "magnetic_order": "none"}, "notes_on_the_results": {"notes": ["Without the coupling, neither edge is a threefold level that lies clear of the other bands, so no split-off energy is given.", "Spins at the valence edge: the band's two branches lie 36 meV apart. The edge is a valley away from the k-points at which time reversal makes them meet, so it has no linear coefficient. Of such points the band comes nearest to the edge at the zone-boundary point k = (0, 0.5, 1), 141 meV lower, near which its branches part by 2αk, with α of 0.58 eV Å roughly along [3 1 0], 0.10 roughly along [1 3 0], and next to nothing at right angles to both.", "Spins at the conduction edge: the band's two branches lie 20 meV apart. The edge is a valley away from the k-points at which time reversal makes them meet, so it has no linear coefficient."]}, "run_times": {"this_property": ["r²SCAN single point, 2 runs (10 atoms): 9 s (50 k-points) and 20 s (196 k-points) on 4 vCPUs (AMD EPYC).", "r²SCAN single point with band energies, 3 runs (10 atoms, 50 k-points): from 18 s (bands at 38 k-points) to 19 s (bands at 39 k-points) on 4 vCPUs (AMD EPYC), summing to 56 s.", "r²SCAN+SOC single point with band energies (10 atoms, 50 k-points, with a search for the band edges over many further k-points): 36 s on 16 vCPUs (AMD EPYC).", "Together these used 15 vCPU-minutes."]}}